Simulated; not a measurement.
{"formula": "SrMo4O12", "space_group": "Im-3m", "property": "optical response and colour of a metal", "method": {"name": "r²SCAN+U (U = 2.7 eV on Mo)", "program": "dft", "known_error": "In our tests on 21 metals, its reflectance near 633 nm missed the measured one by 4 percentage points in the median, but by 19 to 28 in copper, TiN and AuAl₂, and in an earlier test by 38 in VN."}, "notes": ["The spectrum is that of independent particles, without local fields or spin–orbit coupling. The free electrons' damping isn't calculated, but taken as 0.1 eV. The transitions between bands are smeared by 0.1 eV, and their lifetimes, which would smooth peaks and dips, are left out.", "A reflectance is a flat surface's at normal incidence, and the colour is that of its mirror reflection in daylight. They and ε are means over polarisations. The film is free-standing and has that mean ε, and the sunlight is AM1.5G. The sphere is far smaller than the wavelength, and a value for a range is a mean over photon energy. The dip is the lowest clear local minimum from 390 to 750 nm, and its place is only rough.", "These are the figures of the magnetic order that is given, and can change much with that order. The plasma energy and colour can be far off if the moments are false.", "The lowest plasmon is taken as the first energy at which ε₁ rises through zero with an ε₂ under 2, or under 5 if that zero is sharp. The strongest peak of energy loss can lie far higher.", "The remaining notes are on the crystal's structure and ground state.", "r²SCAN+U can choose the wrong magnetic order, or give one to a crystal that really has none."], "caution": "The crystal's structure or ground state is in some doubt; see the notes after the results.", "structure": {"cell": {"a": 7.673}, "sites": [["Sr", "2a", 0, 0, 0], ["Mo", "8c", 0.25, 0.25, 0.25], ["O", "24h", 0, 0.2464, 0.2464]], "relaxed_in": "r²SCAN+U (U = 2.7 eV on Mo)", "starting_structure": "a calculated one from the Alexandria database"}, "values": {"unscreened_plasma_energy_of_free_electrons_eV": 4.22, "lowest_plasmon_eV": 1.72, "interband_onset_eV": null, "width_of_clear_window_above_plasmon_eV": 0.97, "reflectance_percent": {"450 nm": 24, "550 nm": 11, "633 nm": 3, "650 nm": 1}, "permittivity_at_633_nm": {"ε1": 1.9, "ε2": 0.28}, "dip_in_reflectance": {"wavelength_nm": 670, "reflectance_percent": 1}, "interband_ε2": {"0.5 eV": 3.9, "0.75 eV": 0.99, "1 eV": 0.36, "1.25 eV": 0.16, "1.5 eV": 0.08, "2 eV": 0.04, "3 eV": 4.8, "5 eV": 3.9}, "colour_CIELAB": {"L*": 38, "a*": -3, "b*": -29, "C*": 29}, "sunlight_absorbed_by_an_opaque_piece_percent": 51, "daylight_through_a_10_nm_film_percent": 94, "absorption_of_a_small_sphere_in_water_um2_per_um3": {"400 to 700 nm": 3.1, "700 to 1350 nm": 34}, "mean_interband_ε2_from_800_to_2500_nm": 0.73}, "ground_state": {"method": "r²SCAN+U", "program": "dft", "energy_above_hull_meV_per_atom": 91, "magnetic_order": "ferromagnetic", "kind_of_order_is_decided_in_this_method": false}, "notes_on_the_results": {"notes": ["With the transitions between bands, the lowest plasmon lies at 1.72 eV, where the mean ε₁ rises through zero and ε₂, with the free electrons' part, is 0.40.", "Up to 8 eV, the mean ε₂ of the transitions between bands has a local peak of 9.3 at 4.4 eV. It is already over 1 at 0.3 eV, the lowest energy that is looked at, so no onset is given. But it falls under 1 higher up. Counting only energies below 5 eV, it stays there longest from 0.75 eV, and that stretch ends at 2.69 eV. It stays under 1 from the plasmon up to 2.69 eV, which is a clear window of 0.97 eV.", "Between 0.5 and 5 eV, a small sphere of it in water absorbs with its most prominent peak at 1.42 eV, where its cross-section for each volume is 211 μm² per μm³ and ε is −3.6 + 0.72i. The sphere's plasmon needs ε₁ near −3.5 and a small ε₂.", "The remaining notes are on the crystal's structure and ground state.", "The crystal comes out as a metal with its U, which suits insulators: a U favours moments, and an order of charges or orbitals that would open a gap can be missed."]}, "run_times": {"this_property": ["r²SCAN+U single point with independent-particle optics (17 atoms, 10×10×10 k-mesh, 167 bands, k·p interpolation between the k-points, spin-polarised): 1.9 min on 16 vCPUs (Intel Xeon)."]}}